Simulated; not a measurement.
{"formula": "C13H9ClN2O4", "space_group": "P-1", "property": "band gap", "method": {"name": "HSE06, without phonons or spin–orbit coupling, but for the values that name the coupling", "program": "dft", "known_error": ""}, "notes": ["Coordinates of k are in the reciprocal axes of the conventional cell."], "values": {"band_gap_eV": 3.21, "gap_type": "indirect, but nearly direct", "valence_top_at": "zone-boundary point k = (0.5, −0.5, 0)", "conduction_bottom_at": "zone-boundary point k = (0.5, 0, 0)", "least_direct_gap_eV": 3.24, "least_direct_gap_at": "zone-boundary point k = (0.5, −0.5, 0)", "band_gap_with_spin_orbit_eV": 3.21}, "structure": {"cell": {"a": 7.336, "b": 9.003, "c": 9.406, "alpha": 98.13, "beta": 105.37, "gamma": 103.6}, "sites": [["C", "2i", 0.0266, 0.2055, 0.1714], ["C", "2i", 0.0467, 0.3382, 0.2769], ["C", "2i", 0.0451, 0.5469, 0.7593], ["C", "2i", 0.09, 0.8186, 0.9784], ["C", "2i", 0.1594, 0.5727, 0.9083], ["C", "2i", 0.1807, 0.7056, 0.0141], ["C", "2i", 0.238, 0.9903, 0.5651], ["C", "2i", 0.2626, 0.8727, 0.4655], ["C", "2i", 0.2921, 0.1266, 0.8359], ["C", "2i", 0.3148, 0.0041, 0.7188], ["C", "2i", 0.3505, 0.559, 0.1327], ["C", "2i", 0.3648, 0.7705, 0.521], ["C", "2i", 0.4389, 0.7881, 0.6757], ["H", "2i", 0.0287, 0.4444, 0.6764], ["H", "2i", 0.1023, 0.1212, 0.2072], ["H", "2i", 0.1061, 0.9206, 0.0616], ["H", "2i", 0.1618, 0.0735, 0.5272], ["H", "2i", 0.2001, 0.8593, 0.3448], ["H", "2i", 0.2599, 0.3731, 0.9364], ["H", "2i", 0.3879, 0.6784, 0.4464], ["H", "2i", 0.4731, 0.9136, 0.884], ["H", "2i", 0.4844, 0.2885, 0.2707], ["O", "2i", 0.1776, 0.2036, 0.7866], ["O", "2i", 0.2978, 0.6987, 0.1519], ["O", "2i", 0.3897, 0.1405, 0.9709], ["O", "2i", 0.4535, 0.5224, 0.2368], ["N", "2i", 0.2667, 0.4858, 0.9846], ["N", "2i", 0.4138, 0.9039, 0.7683], ["Cl", "2i", 0.1954, 0.3623, 0.4609]], "relaxed_in": "r²SCAN+rVV10", "starting_structure": "a measured one from the Crystallography Open Database"}, "ground_state": {"method": "r²SCAN+rVV10", "program": "dft", "energy_above_hull_meV_per_atom": 249, "band_gap_eV": 2.41, "magnetic_order": "none"}, "notes_on_the_results": {"notes": ["Spin–orbit coupling doesn't change the gap in r²SCAN on this structure, and so is taken not to change HSE06's.", "The remaining notes are on the crystal's structure and ground state.", "Its volume ends 7% smaller than in the measured structure from which it began. The calculation leaves out thermal and zero-point expansion."]}, "run_times": {"this_property": ["HSE06 single point with band energies (58 atoms, 18 k-points, bands at 6 k-points): 26 s on 32 vCPUs (AMD EPYC).", "r²SCAN single point, 2 runs (58 atoms): 8 s (18 k-points) and 17 s (80 k-points) on 16 vCPUs (AMD EPYC).", "r²SCAN single point with band energies, 2 runs (58 atoms, 18 k-points): 15 s (bands at 46 k-points) and 24 s (bands at 78 k-points) on 16 vCPUs (AMD EPYC).", "r²SCAN+SOC single point with band energies (58 atoms, 18 k-points, with a search for the band edges over many further k-points): 27 s on 16 vCPUs (AMD EPYC).", "Together these used 38 vCPU-minutes.", "Of these, the runs added for a study of the band edges with spin–orbit coupling (methods run: r²SCAN, r²SCAN+SOC) used 24 vCPU-minutes.", "A calculation may also rest on runs that weren't added for it."]}}